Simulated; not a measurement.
{"series": "on bare wurtzite ZnO(10-10): a precursor of Al dissociates at its bond to Me", "what_changes": "the rest of the precursor", "about": "These values are gathered from the members' own records, and the series may have further members that aren't given here. A pair of members is compared in the methods that have both. The methods disagree on it if two put it in opposite orders, each by more than any stated margin, and it's otherwise too close to tell if one is within that margin. Signs are counted likewise. A percentage is null where the mean size is within the margin. Agreement between methods doesn't show that they're right.", "quantities": [{"quantity": "the barrier from the lowest earlier minimum on the surface to the saddle, in eV"}, {"quantity": "the largest rise on the whole way from the reactants to the products, any desorption included, in eV"}, {"quantity": "the saddle's energy from the gas, in eV"}, {"quantity": "the adsorption energy, in eV", "methods_and_checks": ["Plane-wave PAW DFT on slabs in the DFT code, with no zero-point terms. A learned potential proposed the structures, r²SCAN+rVV10 converged them, and any other method is a single point on those. This sort of step missed our check against measurements. Against 2 measured activation energies of water's and methanol's sticking on Si(001), with zero-point terms added, r²SCAN+rVV10 was off by 0.45 eV on average (123% of their mean size), and too low in each. On the same structures the error was 0.27 eV (74%) in HSE06-D3(BJ), 0.33 eV (92%) in rev-vdW-DF2, 0.15 eV (40%) in RPBE. An apparent activation energy of sticking is only a rough measure of the saddle's energy from the gas. No precursor was checked. RPBE has no dispersion term, so can put a state that dispersion binds, as it does a large adsorbed molecule, far too high. The methods' agreement is therefore also counted without it."], "members": [{"member": "AlMe₂(OiPr) monomer", "r²SCAN+rVV10": -3.25, "HSE06-D3(BJ)": -3.31, "rev-vdW-DF2": -2.8, "RPBE": -1.44, "ωB97M-V": -3.29}, {"member": "AlMe₃ monomer", "r²SCAN+rVV10": -2.48, "HSE06-D3(BJ)": -2.57, "rev-vdW-DF2": -2.15, "RPBE": -1.17, "ωB97M-V": -2.49}], "agreement": {"margin": 0.03, "all methods but RPBE": {"on_each_member's_sign": {"agree": 2, "disagree": 0}, "on_each_pair's_order": {"agree": 1, "disagree": 0}}, "all methods": {"on_each_member's_sign": {"agree": 2, "disagree": 0}, "on_each_pair's_order": {"agree": 1, "disagree": 0}}, "HSE06-D3(BJ) against r²SCAN+rVV10": {"on_each_member's_sign": {"agree": 2, "disagree": 0}, "on_each_pair's_order": {"agree": 1, "disagree": 0}, "mean_difference": -0.075, "mean_absolute_difference_as_percent_of_the_mean_size": 2.6, "mean_absolute_difference_in_changes_between_members_as_percent_of_their_mean_size": 3.9}, "rev-vdW-DF2 against r²SCAN+rVV10": {"on_each_member's_sign": {"agree": 2, "disagree": 0}, "on_each_pair's_order": {"agree": 1, "disagree": 0}, "mean_difference": 0.39, "mean_absolute_difference_as_percent_of_the_mean_size": 13.6, "mean_absolute_difference_in_changes_between_members_as_percent_of_their_mean_size": 15.6}, "ωB97M-V against r²SCAN+rVV10": {"on_each_member's_sign": {"agree": 2, "disagree": 0}, "on_each_pair's_order": {"agree": 1, "disagree": 0}, "mean_difference": -0.025, "mean_absolute_difference_as_percent_of_the_mean_size": 0.9, "mean_absolute_difference_in_changes_between_members_as_percent_of_their_mean_size": 3.9}, "RPBE against r²SCAN+rVV10": {"on_each_member's_sign": {"agree": 2, "disagree": 0}, "on_each_pair's_order": {"agree": 1, "disagree": 0}, "mean_difference": 1.56, "mean_absolute_difference_as_percent_of_the_mean_size": 54.5, "mean_absolute_difference_in_changes_between_members_as_percent_of_their_mean_size": 64.9}}}, {"quantity": "the reaction energy, in eV", "methods_and_checks": ["Plane-wave PAW DFT on slabs in the DFT code, with no zero-point terms. A learned potential proposed the structures, r²SCAN+rVV10 converged them, and any other method is a single point on those. This sort of step missed our check against measurements. Against 2 measured activation energies of water's and methanol's sticking on Si(001), with zero-point terms added, r²SCAN+rVV10 was off by 0.45 eV on average (123% of their mean size), and too low in each. On the same structures the error was 0.27 eV (74%) in HSE06-D3(BJ), 0.33 eV (92%) in rev-vdW-DF2, 0.15 eV (40%) in RPBE. An apparent activation energy of sticking is only a rough measure of the saddle's energy from the gas. No precursor was checked. RPBE has no dispersion term, so can put a state that dispersion binds, as it does a large adsorbed molecule, far too high. The methods' agreement is therefore also counted without it."], "members": [{"member": "AlMe₂(OiPr) monomer", "r²SCAN+rVV10": -3.65, "HSE06-D3(BJ)": -3.59, "rev-vdW-DF2": -3.3, "RPBE": -1.97, "ωB97M-V": -3.71}, {"member": "AlMe₃ monomer", "r²SCAN+rVV10": -2.86, "HSE06-D3(BJ)": -2.84, "rev-vdW-DF2": -2.54, "RPBE": -1.51, "ωB97M-V": -2.87}], "agreement": {"margin": 0.03, "all methods but RPBE": {"on_each_member's_sign": {"agree": 2, "disagree": 0}, "on_each_pair's_order": {"agree": 1, "disagree": 0}}, "all methods": {"on_each_member's_sign": {"agree": 2, "disagree": 0}, "on_each_pair's_order": {"agree": 1, "disagree": 0}}, "HSE06-D3(BJ) against r²SCAN+rVV10": {"on_each_member's_sign": {"agree": 2, "disagree": 0}, "on_each_pair's_order": {"agree": 1, "disagree": 0}, "mean_difference": 0.04, "mean_absolute_difference_as_percent_of_the_mean_size": 1.2, "mean_absolute_difference_in_changes_between_members_as_percent_of_their_mean_size": 5.1}, "rev-vdW-DF2 against r²SCAN+rVV10": {"on_each_member's_sign": {"agree": 2, "disagree": 0}, "on_each_pair's_order": {"agree": 1, "disagree": 0}, "mean_difference": 0.335, "mean_absolute_difference_as_percent_of_the_mean_size": 10.3, "mean_absolute_difference_in_changes_between_members_as_percent_of_their_mean_size": 3.8}, "ωB97M-V against r²SCAN+rVV10": {"on_each_member's_sign": {"agree": 2, "disagree": 0}, "on_each_pair's_order": {"agree": 1, "disagree": 0}, "mean_difference": -0.035, "mean_absolute_difference_as_percent_of_the_mean_size": 1.1, "mean_absolute_difference_in_changes_between_members_as_percent_of_their_mean_size": 6.3}, "RPBE against r²SCAN+rVV10": {"on_each_member's_sign": {"agree": 2, "disagree": 0}, "on_each_pair's_order": {"agree": 1, "disagree": 0}, "mean_difference": 1.51, "mean_absolute_difference_as_percent_of_the_mean_size": 46.5, "mean_absolute_difference_in_changes_between_members_as_percent_of_their_mean_size": 41.8}}}]}